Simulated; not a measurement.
{"formula": "FeNi2Pt9", "space_group": "P4/mmm", "property": "electric field gradients and quadrupole couplings", "method": {"name": "r²SCAN", "program": "our DFT code", "known_error": "In our tests on 74 crystals, none a known magnet or with a U, 83 quadrupole couplings lay typically 10% from the measured ones, but small ones can be far off, and in four salts with nearly degenerate d orbitals Fe's Mössbauer splittings were mostly 1.6 to 3 times too large."}, "notes": ["The gradients are for atoms at rest. Vzz is the tensor's principal value of largest size. A coupling is the size of eQVzz/h, for the isotope's tabulated quadrupole moment Q (Stone, IAEA, INDC(NDS)-0833, 2021). A site's number counts its element's sites in the structure's order. The gradients are calculated with harder PAW data than usual, which can change the gradients at elements other than Pt by about a tenth.", "Spin–orbit coupling is left out, which can move the gradients at and beside Pt. In our tests it moved some heavy elements' by next to nothing, and Bi's in Bi₂Se₃ by over half.", "The gradient at Ni is less sure than the known error says. In our repeats of gradients over 0.3 × 10²¹ V/m² that passed our other checks, our DFT code's and VASP's sizes differed by over a quarter at 17 of 48 sites of Ni and 12 of 44 of Ir, against 4% of all others.", "The gradients are those of the magnetic state, whose order, uneven filling of the orbitals or slight distortion can give a site a gradient or an asymmetry that the structure's symmetry forbids. Where it makes a site's atoms differ, the largest is given. An NQR line leaves out the hyperfine field of that order, which would split it.", "The remaining notes are on the crystal's structure and ground state.", "r²SCAN puts the magnetic metals Cr, Fe and Co too low in energy beside many of their compounds, so one that has been made can seem unstable, most of all where that element is among its competing phases.", "r²SCAN can give a metal moments that are too large, or that the real one lacks, and can choose the wrong order."], "caution": "Some of these results are doubtful; see the notes after them.", "structure": {"cell": {"a": 3.865, "c": 11.579}, "sites": [["Fe", "1a", 0, 0, 0], ["Ni", "2g", 0, 0, 0.3371], ["Pt", "1c", 0.5, 0.5, 0], ["Pt", "2e", 0, 0.5, 0.5], ["Pt", "2h", 0.5, 0.5, 0.3332], ["Pt", "4i", 0, 0.5, 0.1667]], "relaxed_in": "r²SCAN", "starting_structure": "a calculated one from the Alexandria database"}, "values": {"sites": {"Fe": {"Vzz_1e21_V_per_m2": -0.36, "asymmetry": 0.0}, "Ni": {"Vzz_1e21_V_per_m2": -2.79, "asymmetry": 0.0, "isotope": "61Ni", "quadrupole_coupling_size_MHz": 10.9, "highest_NQR_line_MHz": 5.46}}}, "ground_state": {"method": "r²SCAN", "program": "our DFT code", "energy_above_hull_meV_per_atom": 20, "magnetic_order": "ferromagnetic"}, "notes_on_the_results": {"notes": ["By Löwdin's projections, Pt1's d orbitals hold 8.99 electrons, and dxy + dx²−y² − (dxz + dyz)/2 − dz² is +0.07, with z along the axis of Vzz; Pt2's d orbitals hold 8.97 electrons, and dxy + dx²−y² − (dxz + dyz)/2 − dz² is +0.06, with z along the axis of Vzz; Pt4's d orbitals hold 8.98 electrons, and dxy + dx²−y² − (dxz + dyz)/2 − dz² is +0.08, with z along the axis of Vzz. These counts move charge from anions to cations, so they compare only between sites with like neighbours, and to about 0.03 electron. A positive imbalance makes Vzz more positive, but uneven p orbitals, which aren't counted, often outweigh it.", "The gradient at Pt1, Pt2, Pt3 and Pt4 is what is left of large parts that cancel. In our repeats of gradients over 0.3 × 10²¹ V/m² that passed our other checks, our DFT code's and VASP's sizes differed by over a quarter at 3 of 36 sites of Pd and 12 of 55 of Pt.", "At Fe and Ni, a coarser mesh of k-points may change the gradient by up to a quarter, or by 0.04 × 10²¹ V/m² where it is small."]}, "run_times": {"this_property": ["Our DFT code, r²SCAN single point with electric field gradients, 2 runs (12 atoms, spin-polarised, 800 eV cutoff): 1.9 min (486 k-points) and 4.2 min (1,152 k-points) on 16 vCPUs (Intel Xeon).", "Our DFT code, r²SCAN single point (12 atoms, 486 k-points, spin-polarised): 39 s on 16 vCPUs (AMD EPYC).", "Together these used 1.8 vCPU-hours."]}}